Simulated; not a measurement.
{"formula": "CdZn4Te4Se", "space_group": "Imm2", "property": "point defect", "of": {"defect": "Te on Se's site"}, "method": {"name": "DD-RSH-CAM supercell at one k-point, with the atoms held where r²SCAN+rVV10 left them after a search in PBEsol, and corrected for its size", "program": "VASP 6.6.1, with our DFT code for the band gap and the permittivities, and pydefect 0.10.1 for the correction"}, "notes": ["Charges from +2 to −2 were calculated, in a supercell of 50 atoms whose images lie 10.5 Å apart. There, at one mean-value k-point, away from Γ, VASP relaxed 15 defect structures with PBEsol, and then, with r²SCAN+rVV10, the best at each charge that the defect held. A relaxation stops, often at its first step in the second functional, once it is predicted to gain under 4 meV more in the first or 8 meV in the second, and that gain is counted. One that runs out of steps may have up to 50 meV left. The size correction (after Kumagai and Oba) uses a static permittivity of 10.3.", "An electron that might trap itself beside it wasn't sought. Only the nearest neighbours are listed, so longer bonds may be left out.", "The remaining notes are on the crystal's structure and ground state.", "The gap in r²SCAN+rVV10 is typically 20 to 30% too narrow, by our tests.", "With spin–orbit coupling a gap in r²SCAN+rVV10 is usually too narrow, so it needn't be nearer the real one than the gap without."], "values": {"host_band_gap_eV": 2.48, "stable_charges": [0], "transition_levels": []}, "structure": {"cell": {"a": 4.304, "b": 21.417, "c": 6.097}, "sites": [["Cd", "2a", 0, 0, 0], ["Zn", "4d", 0, 0.2029, 0.0334], ["Zn", "4d", 0, 0.4032, 0.0313], ["Te", "4d", 0, 0.1029, 0.2845], ["Te", "4d", 0, 0.3027, 0.2844], ["Se", "2b", 0, 0.5, 0.2459]], "relaxed_in": "r²SCAN+rVV10", "starting_structure": "a calculated one, made by putting other elements into a structure from the Materials Project or the Crystallography Open Database and relaxing it with the learned potential PET-OMat"}, "ground_state": {"method": "r²SCAN+rVV10", "program": "our DFT code", "energy_above_hull_meV_per_atom": 13, "magnetic_order": "none"}, "notes_on_the_results": {"notes": ["VASP then ran DD-RSH-CAM on one of the defect's structures and on the perfect cell, with the atoms held. Those are the states that were stable in r²SCAN or might become so, and the hybrid hasn't tested any other charge. The valence-band top is the perfect cell's highest level, moved by r²SCAN's step from its k-point to the true top, and the gap of 2.5 eV is DD-RSH-CAM's by our DFT code. These values leave out spin–orbit coupling, which narrows the ground state's gap by 0.23 eV. DD-RSH-CAM's share of exact exchange falls from 100% at short range to 13% at long range, which is the inverse of the crystal's electronic permittivity, and is half way between at 0.4 Å.", "The defect is neutral at every Fermi level, with no level found in the gap. No positive state was found to be stable in the gap. No negative state was found to be stable in the gap.", "Counting from the valence-band top, the study from r²SCAN+rVV10's energies, in HSE06's gap of 2.0 eV, has no level in the gap.", "At a charge of 0, it has 2 Zn at 2.60 Å and 2 Cd at 2.78 Å, where Se had 2 Zn at 2.45 Å and 2 Cd at 2.65 Å."], "on_the_method": {"known_error": "This sort of defect wasn't checked systematically, but donors' levels deeper than 0.1 eV were 0.4 eV from measured ones on average, and anion vacancies' 0.2 eV."}}, "run_times": {"this_property": ["Our DFT code, r²SCAN DFPT permittivity and Born charges with their ground state (10 atoms, 64 k-points, 432-point k-mesh for the density and further k-points of its own for the field's response): 1.7 min on 16 vCPUs (AMD EPYC).", "Our DFT code, RPA@r²SCAN dielectric matrix at one q-point with its ground state (10 atoms, 9 k-points, 1,172 empty bands, 150 eV screening cutoff): 99 s on 16 vCPUs (AMD EPYC).", "Our DFT code, DD-RSH-CAM single point (10 atoms, 48 k-points): 82 s on 16 vCPUs (AMD EPYC).", "Our DFT code, r²SCAN single point, 2 runs (10 atoms): 8 s (36 k-points) and 19 s (200 k-points) on 4 vCPUs (AMD EPYC 9R45).", "Our DFT code, r²SCAN single point with band energies, 2 runs (10 atoms, 36 k-points): 14 s (bands at 4 k-points) and 42 s (bands at 60 k-points) on 4 vCPUs (Intel Xeon).", "Our DFT code, HSE06 single point (10 atoms, 48 k-points): 87 s on 16 vCPUs (AMD EPYC).", "Our DFT code, r²SCAN single point with band energies (10 atoms, 100 k-points, bands at 4 k-points): 13 s on 4 vCPUs (AMD EPYC).", "Our DFT code, r²SCAN DFPT Γ-point phonons, permittivity and Born charges with their ground state (10 atoms, 64 k-points, 432-point k-mesh for the density and further k-points of its own for the field's response): 2.0 min on 16 vCPUs (AMD EPYC).", "pydefect, finite-size charge corrections, 12 runs: 2 s each on 4 vCPUs (Intel Xeon), summing to 24 s.", "Its runs, timed or not, include those on the perfect crystal, and the semilocal search for the defect's structures."]}}